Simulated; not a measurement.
{"formula": "TiCuGa2", "space_group": "P4/mmm", "property": "relaxed structure and formation energy", "method": {"name": "r²SCAN", "program": "dft", "known_error": "On alloys and other crystals with few anions or none in our tests, it missed measured formation enthalpies by 0.05 eV per atom and volumes by 1.5% on average. Its competing phases and elements may have used one too. Put on one zero, their energies agreed within 0.13 meV per atom in nine of ten, but about one magnetic run in fifty ended in another state."}, "notes": ["A learned potential took the relaxation's first steps, and DFT finished it. No distortion of lower symmetry was looked for, except any that an order of spins or orbitals brings, so the crystal may be unstable against one.", "The hull is built from a list of measured and predicted phases of these elements, in the same method. Most of those were relaxed by a learned potential and then loosely by DFT, which in a few left the potential's cell as it was.", "In our tests the cohesive energies of 22 transition metals missed by 0.4 eV per atom on average, and a compound carries its elements' errors in proportion.", "The states at the Fermi level are averaged over about 0.1 eV.", "The formation energy is relative to ω-Ti (lower in r²SCAN than its usual form), fcc Cu and α-Ga.", "Our list of phases has no other structure of this formula, so none was compared."], "values": {"formation_energy_eV_per_atom": -0.4, "energy_above_hull_meV_per_atom": 0, "cohesive_energy_eV_per_atom": 3.96, "band_gap_eV": 0.0, "states_at_fermi_level_per_eV_per_atom": 0.38, "unenhanced_sommerfeld_coefficient_mJ_per_K2_per_mol_of_atoms": 0.9, "density_g_per_cm3": 7.31, "volume_Å3_per_atom": 14.25, "magnetic_order": "none", "dimensions_of_bonding": 3, "is_polar": false, "nearest_neighbours_Å": {"Cu–Ga": 2.71, "Ti–Ga": 2.71}, "neighbours": {"Ti": "8 Ga at 2.71 Å and 4 Cu at 2.76 Å [cuboctahedron]", "Cu": "8 Ga at 2.71 Å and 4 Ti at 2.76 Å [cuboctahedron]", "Ga": "4 Ti at 2.71 Å, 4 Cu at 2.71 Å and 4 Ga at 2.76 Å [cuboctahedron]"}, "shortest_distances_of_other_pairs_Å": {"Ti–Ti": 3.75, "Cu–Cu": 3.75}, "lowest_mixture_of_other_formulas": [{"formula": "Ti2CuGa5", "space_group": "P4/mmm", "share_of_atoms": 0.6, "formation_energy_eV_per_atom": -0.41, "structure_is_from": "our own calculations"}, {"formula": "TiCuGa", "space_group": "P6_3/mmc", "share_of_atoms": 0.3, "formation_energy_eV_per_atom": -0.379, "structure_is_by_analogy": true}, {"formula": "Cu3Ga", "space_group": "P6_3/mmc", "share_of_atoms": 0.1, "formation_energy_eV_per_atom": -0.105, "structure_is_from": "the Materials Project"}], "energy_above_that_mixture_meV_per_atom": -30}, "structure": {"cell": {"a": 3.898, "c": 3.752}, "sites": [["Ti", "1a", 0, 0, 0], ["Cu", "1c", 0.5, 0.5, 0], ["Ga", "2e", 0, 0.5, 0.5]], "relaxed_in": "r²SCAN", "before_relaxation": {"source": "a calculated one from the Open Quantum Materials Database", "space_group": "P4/mmm", "cell": {"a": 3.928, "c": 3.776}, "sites": [["Ti", "1a", 0, 0, 0], ["Cu", "1c", 0.5, 0.5, 0], ["Ga", "2e", 0, 0.5, 0.5]]}}, "notes_on_the_results": {"notes": ["The relaxed crystal is itself among the listed phases, one from OQMD.", "No lower state came from starting with parallel or opposed spins. The first, coarse run had moments, which died in the relaxation."]}, "run_times": {"relaxation_and_ground_state": ["The learned potential PET-MAD, first guess at the structure, which DFT may not use (4 atoms): 18 s on 4 vCPUs (AMD EPYC).", "r²SCAN single point, 11 runs: from 4 s (4 atoms, 588 k-points, spin-polarised, light settings) to 33 s (8 atoms, 320 k-points, spin-polarised, light settings) on 4 vCPUs, summing to 1.8 min.", "r²SCAN relaxation, 3 runs (4 atoms): from 9 s (640 k-points, spin-polarised, 5 steps) to 15 s (3,456 k-points, 4 steps) on 4 vCPUs, summing to 39 s.", "r²SCAN single point with band energies (4 atoms, 700 k-points, bands at 333 k-points): 18 s on 4 vCPUs (Intel Xeon Platinum 8259CL).", "Together these used 12 vCPU-minutes."]}}